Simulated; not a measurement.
{"formula": "CuAl2AsSe2", "space_group": "I-4m2", "property": "shifts of the vibrations at Γ with pressure", "method": {"name": "harmonic modes at Γ, from force constants by perturbation theory in r²SCAN, in cells with 2% less and more volume, with the shape and atoms relaxed", "program": "The DFT code, with our own scripts for the modes and their slopes", "known_error": "In our tests on 14 insulators without moments, half of 62 measured slopes, all under 10 cm⁻¹ per GPa, were met within 0.4, and nine in ten within 1.1."}, "notes": ["A Grüneisen parameter is −d ln ν/d ln V, and a slope is that times the frequency over the bulk modulus, both at zero pressure and 0 K.", "In our tests, two codes' Grüneisen parameters differed by up to 0.15 for lines above 170 cm⁻¹, and mostly by up to 0.4 for those from 90 to 150, and none under 90 was compared. For a line near 90 cm⁻¹ that pressure softens fast, they were −5.9 and −4.4.", "Polar modes are taken at their transverse frequencies.", "The remaining notes are on the crystal's structure and ground state.", "r²SCAN puts Cu's and Ag's filled d levels too high, so such a compound's gap is typically 0.6 to 1.1 eV too narrow, and can close."], "structure": {"cell": {"a": 3.954, "c": 16.907}, "sites": [["Cu", "2a", 0, 0, 0], ["Al", "4e", 0, 0, 0.3344], ["As", "2c", 0, 0.5, 0.25], ["Se", "4f", 0, 0.5, 0.5819]], "relaxed_in": "r²SCAN", "starting_structure": "a calculated one, made by putting other elements into a structure from the Materials Project or the Crystallography Open Database and relaxing it with the learned potential PET-OMat"}, "values": {"highest_mode_slope_cm-1_per_GPa": 5.1, "highest_mode_gruneisen_parameter": 0.91, "least_gruneisen_parameter_of_modes_from_50_cm-1": -0.9, "modes": [{"frequency_cm-1": 66, "symmetry": "E", "allowed_in": "Raman and infrared", "gruneisen_parameter": -0.9, "slope_cm-1_per_GPa": -0.8, "kinetic_energy_and_motion": "Cu 40%, Se 35%"}, {"frequency_cm-1": 97, "symmetry": "E", "allowed_in": "Raman and infrared", "gruneisen_parameter": -0.9, "slope_cm-1_per_GPa": -1.1, "kinetic_energy_and_motion": "Se 37%, As 35%, Al 28%"}, {"frequency_cm-1": 138, "symmetry": "B2", "allowed_in": "Raman and infrared", "gruneisen_parameter": 2.3, "slope_cm-1_per_GPa": 4.3, "kinetic_energy_and_motion": "Cu 75%, As 20%; stretches Cu–Se"}, {"frequency_cm-1": 163, "symmetry": "A1", "allowed_in": "Raman", "gruneisen_parameter": 1.6, "slope_cm-1_per_GPa": 3.6, "kinetic_energy_and_motion": "Se 92%"}, {"frequency_cm-1": 184, "symmetry": "E", "allowed_in": "Raman and infrared", "gruneisen_parameter": 2.77, "slope_cm-1_per_GPa": 7.0, "kinetic_energy_and_motion": "Se 57%, Cu 41%; stretches Cu–Se"}, {"frequency_cm-1": 202, "symmetry": "B2", "allowed_in": "Raman and infrared", "gruneisen_parameter": 1.39, "slope_cm-1_per_GPa": 3.8, "kinetic_energy_and_motion": "Se 49%, As 43%"}, {"frequency_cm-1": 313, "symmetry": "E", "allowed_in": "Raman and infrared", "gruneisen_parameter": 1.72, "slope_cm-1_per_GPa": 7.3, "kinetic_energy_and_motion": "Al 74%, Se 25%; stretches Al–Se"}, {"frequency_cm-1": 349, "symmetry": "E", "allowed_in": "Raman and infrared", "gruneisen_parameter": 1.22, "slope_cm-1_per_GPa": 5.8, "kinetic_energy_and_motion": "Al 72%, As 27%"}, {"frequency_cm-1": 379, "symmetry": "B2", "allowed_in": "Raman and infrared", "gruneisen_parameter": 1.01, "slope_cm-1_per_GPa": 5.2, "kinetic_energy_and_motion": "Al 79%, As 16%; stretches Al–Se"}, {"frequency_cm-1": 406, "symmetry": "A1", "allowed_in": "Raman", "gruneisen_parameter": 0.91, "slope_cm-1_per_GPa": 5.1, "kinetic_energy_and_motion": "Al 92%; stretches Al–Se"}], "bulk_modulus_GPa": 73, "percent_change_of_axes_for_1_percent_of_volume": {"a": 0.32, "c": 0.36}}, "ground_state": {"method": "r²SCAN", "program": "dft", "energy_above_hull_meV_per_atom": 13, "magnetic_order": "none"}, "notes_on_the_results": {"notes": ["A separate calculation of its harmonic spectrum, by frozen waves, found no imaginary mode at its own wavevectors."]}, "run_times": {"this_property": ["r²SCAN relaxation in a fixed cell, 5 runs (6 atoms, 400 k-points): from 17 s (1 step) to 29 s (4 steps) on 4 vCPUs (AMD EPYC), summing to 1.8 min.", "r²SCAN DFPT Γ-point phonons with their ground state, 3 runs (6 atoms, 243 k-points): 14 to 18 s each on 16 vCPUs (AMD EPYC), summing to 49 s.", "Together these used 20 vCPU-minutes."]}}